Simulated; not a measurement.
{"formula": "Y2Ag2Ge3", "space_group": "Cmcm", "property": "relaxed structure and formation energy", "method": {"name": "r²SCAN", "program": "dft", "known_error": "On alloys and other crystals with few anions or none in our tests, it missed measured formation enthalpies by 0.05 eV per atom and volumes by 1.5% on average. Its competing phases and elements may have used any of our builds. Put on one zero, their energies agreed within 0.13 meV per atom in nine of ten, but about one magnetic run in fifty ended in another state."}, "notes": ["A learned potential took the relaxation's first steps, and DFT finished it. No distortion of lower symmetry was looked for, except any that an order of spins or orbitals brings, so the crystal may be unstable against one.", "The hull is built from a list of measured and predicted phases of these elements, in the same method. Most of those were relaxed by a learned potential and then loosely by DFT, which in a few left the potential's cell as it was.", "In our tests the cohesive energies of 22 transition metals missed by 0.4 eV per atom on average, and a compound carries its elements' errors in proportion.", "The states at the Fermi level are averaged over about 0.1 eV.", "A label such as Y1 counts that element's sites, in the structure's order.", "The formation energy is relative to hcp Y (ferromagnetic in r²SCAN, unlike the real metal; the moments lower that metal by about 40 meV per Y atom), fcc Ag and diamond Ge.", "Our list of phases has no other structure of this formula, so none was compared."], "structure": {"cell": {"a": 4.341, "b": 18.527, "c": 7.072}, "sites": [["Y", "4c", 0, 0.0519, 0.25], ["Y", "4c", 0, 0.8478, 0.25], ["Ag", "8f", 0, 0.3089, 0.5522], ["Ge", "4c", 0, 0.2214, 0.25], ["Ge", "8f", 0, 0.4397, 0.0696]], "relaxed_in": "r²SCAN", "before_relaxation": {"source": "a guess, made by putting other elements into a known structure and scaling its cell", "space_group": "Cmcm", "cell": {"a": 4.397, "b": 18.706, "c": 6.974}, "sites": [["Y", "4c", 0, 0.0514, 0.25], ["Y", "4c", 0, 0.8428, 0.25], ["Ag", "8f", 0, 0.3072, 0.5607], ["Ge", "4c", 0, 0.2222, 0.25], ["Ge", "8f", 0, 0.4347, 0.0608]]}}, "values": {"formation_energy_eV_per_atom": -0.575, "energy_above_hull_meV_per_atom": 42, "cohesive_energy_eV_per_atom": 4.24, "band_gap_eV": 0.0, "states_at_fermi_level_per_eV_per_atom": 0.24, "unenhanced_sommerfeld_coefficient_mJ_per_K2_per_mol_of_atoms": 0.56, "density_g_per_cm3": 7.14, "volume_Å3_per_atom": 20.31, "magnetic_order": "none", "dimensions_of_bonding": 3, "is_polar": false, "nearest_neighbours_Å": {"Ge–Ge": 2.44, "Ag–Ge": 2.57, "Y–Ge": 3.04}, "neighbours": {"Y1": "9 Ge (5 at 3.14 and 4 at 3.27 Å), 4 Ag at 3.65 Å and 1 Y at 3.78 Å", "Y2": "6 Ge (4 at 3.04 and 2 at 3.19 Å), 6 Ag (4 at 3.13 and 2 at 3.22 Å) and 1 Y at 3.78 Å [2 more Ge at 3.76 Å]", "Ag": "4 Ge (1 at 2.57, 2 at 2.64 and 1 at 2.68 Å), 3 Ag (1 at 2.80 and 2 at 3.16 Å) and 5 Y (2 at 3.13, 1 at 3.22 and 2 at 3.65 Å)", "Ge1": "6 Ag (4 at 2.64 and 2 at 2.68 Å) and 3 Y (1 at 3.14 and 2 at 3.19 Å) [2 more Y at 3.76 Å]", "Ge2": "2 Ge at 2.44 and 2.55 Å, 1 Ag at 2.57 Å and 6 Y (2 at 3.04, 2 at 3.14 and 2 at 3.27 Å)"}, "lowest_mixture_of_other_formulas": [{"formula": "YAgGe", "space_group": "P-62m", "share_of_atoms": 0.857, "formation_energy_eV_per_atom": -0.72, "structure_is_from": "the Materials Project"}, {"formula": "Ge", "share_of_atoms": 0.143}], "energy_above_that_mixture_meV_per_atom": 42}, "notes_on_the_results": {"notes": ["No lower state came from starting with parallel spins.", "It has no gap, as the valence and conduction bands overlap, by at least 0.67 eV."]}, "run_times": {"relaxation_and_ground_state": ["The learned potential PET-MAD, first guess at the structure, which DFT may not use (14 atoms): 11 s on 4 vCPUs (AMD EPYC).", "r²SCAN single point, 2 runs (14 atoms): 11 s (120 k-points, light settings) and 18 s (36 k-points, spin-polarised) on 4 vCPUs (Intel Xeon).", "r²SCAN single point, 3 runs (14 atoms): from 20 s to 22 s (both of those: 120 k-points, spin-polarised, light settings) on 16 vCPUs (Intel Xeon), summing to 63 s.", "r²SCAN relaxation (14 atoms, 162 k-points, 5 steps): 33 s on 16 vCPUs (Intel Xeon).", "r²SCAN single point with band energies, 4 runs (14 atoms, 162 k-points): from 12 s (bands at 41 k-points) to 70 s (bands at 493 k-points) on 16 vCPUs (Intel Xeon), summing to 1.9 min.", "Together these used 58 vCPU-minutes."]}}